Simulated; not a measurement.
{"formula": "C11H19NO4", "space_group": "P1", "property": "band gap", "method": {"name": "HSE06, without phonons or spin–orbit coupling, but for the values that name the coupling", "program": "dft", "known_error": "In our tests on crystals of molecules or rare-gas atoms, HSE06's gap was 2 to 4.6 eV narrower than our G₀W₀'s and 3.8 narrower than one measured band gap, though 0.3 above one edge of absorption."}, "notes": ["Coordinates of k are in the reciprocal axes of the conventional cell."], "values": {"band_gap_eV": 6.19, "gap_type": "indirect", "valence_top_at": "zone-boundary point k = (0.5, 0.5, 0.5)", "conduction_bottom_at": "zone-boundary point k = (0.5, 0, 0)", "least_direct_gap_eV": 6.29, "least_direct_gap_at": "zone-boundary point k = (0.5, 0.5, 0.5)", "band_gap_with_spin_orbit_eV": 6.19}, "structure": {"cell": {"a": 5.721, "b": 6.582, "c": 8.276, "alpha": 70.68, "beta": 76.67, "gamma": 84.23}, "sites": [["C", "1a", 0, 0, 0], ["C", "1a", 0.0357, 0.0857, 0.6896], ["C", "1a", 0.0961, 0.2884, 0.1036], ["C", "1a", 0.1862, 0.053, 0.8271], ["C", "1a", 0.248, 0.6389, 0.4091], ["C", "1a", 0.5156, 0.6085, 0.4057], ["C", "1a", 0.6037, 0.3791, 0.4193], ["C", "1a", 0.5743, 0.6797, 0.5484], ["C", "1a", 0.6574, 0.7547, 0.0862], ["C", "1a", 0.8566, 0.9057, 0.779], ["C", "1a", 0.9024, 0.2009, 0.0512], ["H", "1a", 0.0726, 0.8872, 0.1077], ["H", "1a", 0.1386, 0.0786, 0.563], ["H", "1a", 0.153, 0.5543, 0.5419], ["H", "1a", 0.1952, 0.5706, 0.32], ["H", "1a", 0.2902, 0.1927, 0.8077], ["H", "1a", 0.1951, 0.8093, 0.3772], ["H", "1a", 0.3101, 0.9152, 0.8283], ["H", "1a", 0.2926, 0.5333, 0.0374], ["H", "1a", 0.5326, 0.2733, 0.5511], ["H", "1a", 0.4807, 0.5818, 0.6774], ["H", "1a", 0.5408, 0.3239, 0.3268], ["H", "1a", 0.5173, 0.8479, 0.5298], ["H", "1a", 0.6902, 0.9374, 0.7314], ["H", "1a", 0.7995, 0.367, 0.3966], ["H", "1a", 0.767, 0.6657, 0.5434], ["H", "1a", 0.7526, 0.1541, 0.1635], ["H", "1a", 0.8372, 0.3234, 0.9444], ["H", "1a", 0.9345, 0.7516, 0.7656], ["H", "1a", 0.9398, 0.2415, 0.6674], ["O", "1a", 0.1563, 0.4884, 0.0024], ["O", "1a", 0.1935, 0.1863, 0.2231], ["O", "1a", 0.534, 0.6383, 0.0511], ["O", "1a", 0.6568, 0.7591, 0.2465], ["N", "1a", 0.8118, 0.8964, 0.9627]], "relaxed_in": "r²SCAN+rVV10", "starting_structure": "a measured one from the Crystallography Open Database"}, "ground_state": {"method": "r²SCAN+rVV10", "program": "dft", "energy_above_hull_meV_per_atom": 112, "band_gap_eV": 5.03, "magnetic_order": "none"}, "notes_on_the_results": {"notes": ["Spin–orbit coupling doesn't change the gap in r²SCAN on this structure, and so is taken not to change HSE06's.", "The remaining notes are on the crystal's structure and ground state.", "Its volume ends 10% smaller than in the measured structure from which it began. The calculation leaves out thermal and zero-point expansion."]}, "run_times": {"this_property": ["HSE06 single point with band energies (35 atoms, 24 k-points, bands at 4 k-points): 21 s on 16 vCPUs (AMD EPYC).", "r²SCAN single point, 2 runs (35 atoms): 7 s (36 k-points) and 17 s (144 k-points) on 16 vCPUs.", "r²SCAN single point with band energies, 3 runs (35 atoms, 36 k-points): from 8 s (bands at 15 k-points) to 18 s (bands at 155 k-points) on 16 vCPUs (AMD EPYC), summing to 41 s.", "r²SCAN+SOC single point with band energies (35 atoms, 36 k-points, with a search for the band edges over many further k-points): 56 s on 16 vCPUs (AMD EPYC).", "Together these used 38 vCPU-minutes.", "Of these, the runs added for a study of the band edges with spin–orbit coupling (methods run: r²SCAN, r²SCAN+SOC) used 32 vCPU-minutes.", "A calculation may also rest on runs that weren't added for it."]}}